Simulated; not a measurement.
{"formula": "CsPbScTe3", "space_group": "P2_1/m", "property": "orbital make-up of the electronic states", "method": {"name": "r²SCAN+rVV10, with Löwdin's projections of the states", "program": "our DFT code", "known_error": "In our tests on 61 crystals, our DFT code and VASP agreed within 0.05 eV on a centre and 1 point on a share nine times in ten, but another choice of orbitals often changes a share by 10 to 60% of itself, and typically moves a centre by 0.1 eV, or by 0.3 for an early metal's d and 0.7 for a metal's p."}, "notes": ["Our DFT code projects the states on free atoms' orbitals, made orthogonal by Löwdin's method, and our own script averages over energy, so counts and shares are approximate.", "A shell's centre is the mean energy of the middle 80% of its filled states, over all its element's atoms, and its marks are the means around their 10% and 90% points. Its count includes its share of the bonds, so a formally empty shell has one too.", "Energies are from the valence-band top, and states are counted down to −17 eV. A shell may have gaps between its marks, so its centre is a mean and needn't be a level. Weight in a distant band can pull a mark far out, and the centre too.", "The shares of the highest filled and the lowest empty state are means over any states that are degenerate with them. Those within 0.3 eV can differ, since a flatter band nearby can outweigh that state.", "The rest of the states lies in shells that aren't named, such as most elements' outer s, or in no orbital, as between the atoms. Most metals' empty p shells aren't projected on, so their neighbours' counts and shares take in part of that weight.", "The empty d shell of Cs isn't projected on, so the other atoms' shares take in part of that weight.", "The d shell of Sc is wide enough to take in part of the neighbours' states, so its weight in the filled states can be too high.", "These states are calculated without spin–orbit coupling, which would split Cs 5p, Pb 6p and Te 5p, and could mix or swap the make-up of the band edges.", "The remaining notes are on the crystal's structure and ground state.", "The ground state's two gaps alone don't show whether spin–orbit coupling has inverted the bands.", "Without spin–orbit coupling, the gap in r²SCAN+rVV10 of a compound of Pb, Bi or Po can be far wider than the real one, as it is in PbTe and Bi₂Te₃.", "With spin–orbit coupling a gap in r²SCAN+rVV10 is usually too narrow, unless the bands are inverted, so it needn't be nearer the real one than the gap without."], "structure": {"cell": {"a": 10.136, "b": 4.349, "c": 10.727, "beta": 107.12}, "sites": [["Cs", "2e", 0.1866, 0.25, 0.2208], ["Pb", "2e", 0.1344, 0.25, 0.5562], ["Sc", "2e", 0.6345, 0.25, 0.1495], ["Te", "2e", 0.1536, 0.25, 0.8347], ["Te", "2e", 0.5622, 0.25, 0.8691], ["Te", "2e", 0.6603, 0.25, 0.4362]], "relaxed_in": "r²SCAN+rVV10", "starting_structure": "a calculated one from the Alexandria database"}, "values": {"filled_shells": {"Cs 5p": {"electrons_per_atom": 6.0, "centre_eV": -9.17, "lower_mark_eV": -9.5, "upper_mark_eV": -8.9}, "Pb 6s": {"electrons_per_atom": 1.8, "centre_eV": -8.31, "lower_mark_eV": -11.6, "upper_mark_eV": -3.5}, "Pb 6p": {"electrons_per_atom": 2.1, "centre_eV": null, "lower_mark_eV": null, "upper_mark_eV": -1.4}, "Sc 3d": {"electrons_per_atom": 1.6, "centre_eV": -2.11, "lower_mark_eV": null, "upper_mark_eV": -1.1}, "Te 5s": {"electrons_per_atom": 1.8, "centre_eV": -10.7, "lower_mark_eV": -11.6, "upper_mark_eV": -8.2}, "Te 5p": {"electrons_per_atom": 4.7, "centre_eV": -2.15, "lower_mark_eV": -3.6, "upper_mark_eV": -0.9}}, "shares_within_0.3_eV_of_the_valence_band_top_percent": {"Te 5p": 84, "Pb 6s": 5, "Sc 3d": 4, "Pb 6p": 3, "Te 5s": 1, "the rest": 3}, "shares_within_0.3_eV_of_the_conduction_band_bottom_percent": {"Pb 6p": 44, "Te 5p": 24, "Pb 6s": 12, "Sc 3d": 7, "Te 5s": 4, "the rest": 10}, "shares_of_the_highest_filled_state_percent": {"Te 5p": 82, "Pb 6s": 8, "Sc 3d": 3, "Pb 6p": 3, "Te 5s": 1, "the rest": 4}, "shares_of_the_lowest_empty_state_percent": {"Pb 6p": 50, "Te 5p": 20, "Pb 6s": 11, "Te 5s": 6, "Sc 3d": 3, "the rest": 10}}, "ground_state": {"method": "r²SCAN+rVV10", "program": "our DFT code", "energy_above_hull_meV_per_atom": 53, "magnetic_order": "none"}, "notes_on_the_results": {"notes": ["Part of Pb 6p lies far down, among the s bands, which pull its lower mark down to −10.3 eV, and can pull its centre too, which comes out at −3.52 eV, so neither is given as a value.", "Part of Sc 3d lies far down, among the s bands, which pull its lower mark down to −6.6 eV, so that isn't given as a value.", "The highest energy at which Cs 5p holds most of the states is −8.95 eV, and the next band begins 0.35 eV above that."]}, "run_times": {"this_property": ["Our DFT code, r²SCAN+rVV10 single point with density of states (12 atoms, 63 k-points, 468-point k-mesh for the density of states): 49 s on 16 vCPUs (Intel Xeon)."]}}